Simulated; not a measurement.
{"formula": "W2Cr3Si", "space_group": "R-3m", "property": "electric field gradients and quadrupole couplings", "method": {"name": "r²SCAN", "program": "dft", "known_error": "In our tests on 74 crystals, none a known magnet or with a U, 83 quadrupole couplings lay typically 10% from the measured ones, but small ones can be far off, and in four salts with nearly degenerate d orbitals Fe's Mössbauer splittings were mostly 1.6 to 3 times too large."}, "notes": ["The gradients are for atoms at rest. Vzz is the tensor's principal value of largest size. A coupling is the size of eQVzz/h, for the isotope's tabulated quadrupole moment Q (Stone, IAEA, INDC(NDS)-0833, 2021).", "Spin–orbit coupling is left out, which can move the gradients at and beside W. In our tests it moved some heavy elements' by next to nothing, and Bi's in Bi₂Se₃ by over half.", "We haven't compared a gradient at W with measurement, so the known error doesn't cover it.", "The gradients are those of the magnetic state, whose order, uneven filling of the orbitals or slight distortion can give a site a gradient or an asymmetry that the structure's symmetry forbids. Where it makes a site's atoms differ, the largest is given. An NQR line leaves out the hyperfine field of that order, which would split it.", "The remaining notes are on the crystal's structure and ground state.", "r²SCAN puts the magnetic metals Cr, Fe and Co too low in energy beside many of their compounds, so one that has been made can seem unstable, most of all where that element is among its competing phases."], "caution": "Some of these results are doubtful; see the notes after them.", "values": {"sites": {"W": {"Vzz_1e21_V_per_m2": -8.28, "asymmetry": 0.05}, "Cr": {"Vzz_1e21_V_per_m2": 4.44, "asymmetry": 0.87, "Vzz_axis": "along c", "isotope": "53Cr", "quadrupole_coupling_size_MHz": 16.1, "highest_NQR_line_MHz": 9.0}, "Si": {"Vzz_1e21_V_per_m2": -4.3, "asymmetry": 0.0}}}, "structure": {"cell": {"a": 4.722, "c": 11.994}, "sites": [["W", "6c", 0, 0, 0.3765], ["Cr", "9d", 0.5, 0, 0.5], ["Si", "3a", 0, 0, 0]], "relaxed_in": "r²SCAN", "starting_structure": "a calculated one from the Alexandria database"}, "ground_state": {"method": "r²SCAN", "program": "dft", "energy_above_hull_meV_per_atom": 80, "magnetic_order": "ferrimagnetic", "kind_of_order_is_decided_in_this_method": false}, "notes_on_the_results": {"notes": ["By Löwdin's projections, Cr's d orbitals hold 5.24 electrons, and dxy + dx²−y² − (dxz + dyz)/2 − dz² is +0.10, with z along the axis of Vzz. These counts move charge from anions to cations, so they compare only between sites with like neighbours, and to about 0.03 electron. A positive imbalance makes Vzz more positive, but uneven p orbitals, which aren't counted, often outweigh it.", "At W and Si, a coarser mesh of k-points may change the gradient by up to a quarter, or by 0.04 × 10²¹ V/m² where it is small.", "Where the asymmetry is near 1, Vzz's sign and axis say little.", "The remaining notes are on the crystal's structure and ground state.", "The magnetic order is undecided, since the lowest states are too close to rank with confidence. DFT often gives a metal weak moments that the real one lacks, so this one's may not be real."]}, "run_times": {"this_property": ["r²SCAN single point with electric field gradients, 2 runs (12 atoms, spin-polarised): 87 s (1,200 k-points) and 2.2 min (605 k-points) on 16 vCPUs.", "r²SCAN single point (12 atoms, 605 k-points, spin-polarised): 83 s on 16 vCPUs (AMD EPYC).", "Together these used 80 vCPU-minutes."]}}